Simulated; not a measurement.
{"formula": "CsK2TcBr8", "space_group": "P2/m", "property": "effective masses", "method": {"name": "r²SCAN+rVV10 without spin–orbit coupling or phonons, as the bare bands' conductivity masses, averaged over each edge's carriers at 300 K", "program": "The DFT code and BoltzTraP2 26.3.1", "known_error": "We have no test on magnets, whose masses depend strongly on the functional."}, "notes": ["A carrier's mass is the harmonic mean over directions.", "The distance to the next band is the least at one k-point, among the states within 0.1 eV of the edge.", "The moments are held in their order, which a real crystal may have lost at 300 K. Another order, even of nearly the same energy, can halve or double a heavy mass.", "The remaining notes are on the crystal's structure and ground state.", "Without a U, the gap in r²SCAN+rVV10 of a compound with moments on an open d shell can be several times too narrow.", "r²SCAN+rVV10 can choose the wrong magnetic order, or give one to a crystal that really has none."], "caution": "Some of these results are doubtful; see the notes after them.", "structure": {"cell": {"a": 5.999, "b": 7.109, "c": 9.4, "beta": 107.95}, "sites": [["Cs", "1a", 0, 0, 0], ["K", "2n", 0.3358, 0.5, 0.684], ["Tc", "1c", 0, 0, 0.5], ["Br", "2m", 0.3543, 0, 0.7313], ["Br", "2n", 0.2477, 0.5, 0.0039], ["Br", "4o", 0.1729, 0.2493, 0.3755]], "relaxed_in": "r²SCAN+rVV10", "starting_structure": "a calculated one from the Alexandria database"}, "values": {"electron_mass_mₑ": 0.07, "electron_masses_by_direction_mₑ": {"along a": 0.023, "along b": 28, "normal to the ab plane": 48}, "electron_density_of_states_mass_mₑ": 2.2, "effective_density_of_conduction_states_at_300_K_per_cm3": 8e+19, "distance_to_the_next_conduction_band_of_its_spin_eV": 0.61, "hole_mass_mₑ": 0.064, "hole_masses_by_direction_mₑ": {"along a": 0.021, "along b": 25, "normal to the ab plane": 46}, "hole_density_of_states_mass_mₑ": 2.2, "effective_density_of_valence_states_at_300_K_per_cm3": 8.4e+19, "distance_to_the_next_valence_band_of_its_spin_eV": 0.66}, "ground_state": {"method": "r²SCAN+rVV10", "program": "dft", "energy_above_hull_meV_per_atom": 44, "magnetic_order": "antiferromagnetic"}, "notes_on_the_results": {"notes": ["The gap of these bands, 0.21 eV, is well under HSE06's, 0.77, so a light band's mass is probably too light.", "The magnetic cell is twice as large as the crystal's primitive cell. That folds the bands, so the next band can be the same one, brought from another wavevector.", "The interpolation failed our checks on a uniform k-mesh of 72 points, so these masses are from one of 200, with any finer points near the band edges.", "A check of the slopes at some points suggests that the interpolation makes the electrons about 10% too heavy."]}, "run_times": {"this_property": ["r²SCAN+rVV10 single point with band energies, 16 runs (24 atoms, 60 k-points, spin-polarised): from 14 s (bands at 2 k-points) to 5.1 min (bands at 377 k-points) on 16 vCPUs, summing to 35 min.", "BoltzTraP2, band interpolation and Boltzmann transport (24 atoms, 4 bands, 638 irreducible k-points): 9 s on 4 vCPUs (AMD EPYC).", "BoltzTraP2, band interpolation and Boltzmann transport (24 atoms, 4 bands, 1,861 irreducible k-points): 46 s on 32 vCPUs (AMD EPYC).", "Together these used 9.9 vCPU-hours."]}}